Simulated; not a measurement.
{"formula": "KTiO(AsO4)", "space_group": "Pna2_1", "property": "the electronic and static permittivities, Born charges and optical vibrations at Γ", "method": {"name": "the dielectric response, starting from the crystal as relaxed in r²SCAN", "program": "our DFT code", "run_in": "r²SCAN", "as_run": ["Our DFT code calculated the response to a field and the vibrations at Γ by perturbation theory in r²SCAN, for the relaxed crystal."], "by_quantity": ["birefringence: r²SCAN, of the electrons alone, at long wavelengths; in size", "refractive index: r²SCAN, of the electrons alone, at long wavelengths"], "in_general": "Perturbation theory gives the electronic permittivity and, except in most magnets, the Born charges. Where it can't take the ground state's functional, another stands in. Harmonic vibrations give the ions' part. Against measurements, r²SCAN's electronic permittivity was typically 5% off (HSE06's 2%), at worst 31% high or 66% low, and the top frequency 3%. Across 120 crystals, r²SCAN's static permittivity was typically 4% off below 20, and 21% above. Our DFT code gives the electrons' response and force constants. A repeat uses VASP. Our own scripts take slopes where runs give only forces or Berry phases, impose symmetry and sum rules, find the modes, and apply Gonze and Lee's formulas."}, "notes": ["Our DFT code calculated the response to a field and the vibrations at Γ by perturbation theory in r²SCAN, for the relaxed crystal."], "values": {"electronic_permittivity": 3.5, "static_permittivity": 18.4, "refractive_index": 1.871, "birefringence": 0.113, "lowest_optical_vibration_at_Γ_in_cm⁻¹": 43, "highest_vibration_at_Γ_without_the_longitudinal_shift_in_cm⁻¹": 938, "highest_vibration_at_Γ_with_the_longitudinal_shift_in_cm⁻¹": 940}, "structure": {"cell": {"a": 13.142, "b": 6.587, "c": 10.782}, "sites": [["K", "4a", 0.109, 0.2006, 0], ["K", "4a", 0.1252, 0.7785, 0.2553], ["Ti", "4a", 0.1272, 0.5064, 0.5594], ["Ti", "4a", 0.2458, 0.7668, 0.8112], ["As", "4a", 0.0019, 0.3319, 0.3035], ["As", "4a", 0.1809, 0.0087, 0.5524], ["O", "4a", 0.0062, 0.536, 0.6693], ["O", "4a", 0.0126, 0.5001, 0.4183], ["O", "4a", 0.099, 0.8248, 0.8256], ["O", "4a", 0.1061, 0.1829, 0.2853], ["O", "4a", 0.1059, 0.2089, 0.5821], ["O", "4a", 0.1075, 0.8078, 0.5171], ["O", "4a", 0.2177, 0.5618, 0.6753], ["O", "4a", 0.2194, 0.4559, 0.4254], ["O", "4a", 0.2389, 0.5407, 0.9303], ["O", "4a", 0.241, 0.4675, 0.1742]], "relaxed_in": "r²SCAN", "starting_structure": "a measured one from the Crystallography Open Database"}, "notes_on_the_results": {"notes": ["Electronic permittivity ε∞, with the ions held: 3.34 along a, 3.38 along b and 3.77 along c, with a mean of 3.50. Well below the gap and above the vibrations, the mean gives a refractive index of 1.871, and the birefringence is 0.113.", "Born charges in e, as means over directions, with their range over an element's sites: K +1.22 to +1.24, Ti +5.58 to +5.88, As +3.86 to +3.91, O −2.74 to −1.96.", "Static permittivity, with the ions free and the cell held: 13.2 along a, 15.1 along b and 26.8 along c, with a mean of 18.4. Of the 14.9 that the ions add to the mean, 1.44 comes from the vibration at 170 cm⁻¹ (kinetic energy 49% O, 33% Ti and 13% As) and 1.36 from that at 220 cm⁻¹ (75% O and 15% As). The lowest vibration that adds 0.1 or more is at 43 cm⁻¹ (50% O, 22% As and 22% Ti), and adds 0.19. The polar vibrations' mean frequency, weighted by what each adds and taken over inverse squares, is 149 cm⁻¹.", "Optical vibrations at Γ, without the longitudinal shift, run from 43 to 938 cm⁻¹, and number 189. The lowest one's kinetic energy is 50% O, 22% As and 22% Ti, and the highest one's 85% O and 12% As. With the field that a long polar wave brings, the highest frequency in any direction is 940 cm⁻¹."]}, "run_times": {"this_calculation": ["Our DFT code, r²SCAN DFPT Γ-point phonons, permittivity and Born charges with their ground state (64 atoms, 12 k-points, further k-points of its own for the field's response): 8.3 min on 16 vCPUs (AMD EPYC)."]}}